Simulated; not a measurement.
{"conductor": "Ru (hcp)", "boundary": "(11-24)[1-100] symmetric tilt boundary", "disorientation_deg": 76, "guest": "Cu", "series": ["The resistance that guests add to the (11-24)[1-100] symmetric tilt boundary of Ru (hcp)", "The resistance that Cu adds to conductors' grain boundaries"], "method": "Landauer transmission at zero bias between two semi-infinite perfect crystals, from plane-wave PAW DFT in our DFT code, in r²SCAN, PBEsol and LAK (the meta-GGA of Lebeda, Aschebrock and Kümmel), all on one structure. The junction's potential comes from a slab of 118 atoms, with about 15 Å or more of each crystal, k-points that span 38 Å or more, a Gaussian smearing of 0.1 eV and no search for lower electronic states. Each crystal's potential comes from a bulk run of its own. The plane waves fade out smoothly around 450 eV in r²SCAN, 360 eV in PBEsol and 570 eV in LAK. The conductance per area, G, is averaged over the electrons' energies at 300 K, with the atoms at rest, and is summed over 642 inequivalent k-points in r²SCAN, which the program refined. With G₁ and G₂ the perfect crystals' ballistic conductances, the specific resistance is 1/G − (1/G₁ + 1/G₂)/2, a formula that takes the arriving electrons' directions to be randomised. 1 fΩ m² is 10⁻¹⁵ Ω m². Those sizes and methods are of the cell with 3.1 guests per nm². The clean boundary has the same cutoffs, in its own repeat.", "structure_found_by": "The clean boundary is flat, ordered and at 0 K. 1,062 trials on interatomic potentials, ranked by the learned potential PET-MAD, proposed its forms. r²SCAN relaxed the best in a periodic bicrystal, whose boundaries are about 13 Å apart, and this is the lowest that ended soundly, or the simplest that ties with it. It was then set between two perfect crystals at r²SCAN's lattice, which were held at the offset of that bicrystal's grains, and r²SCAN relaxed the 20 Å between them again, in a slab with about 7 Å or more of each. At 1.55 guests per nm², a learned potential proposed the guest's sites, r²SCAN relaxed 6 of them, and the lowest sound one was taken. Each denser cell starts from that site in a smaller repeat, with no new search, so it needn't be the lowest form at its coverage, and whether it would form wasn't calculated. Every cell was relaxed as a bicrystal with guests at one of its two boundaries, whose grains could part and slide, and then between perfect crystals as the clean one was. The guests are an ordered array, and not a random one. The dilute guest had no moment over 0.1 μB, so no cell has spin.", "tests": "On 15 ordered grain boundaries in 11 conductors, 25 Å of each crystal in the slab changed the resistance by at most 0.5%. Relaxing a region about 10 Å thicker around each of those boundaries changed its resistance by at most 2%. As a second code, SIESTA with TBtrans repeated 200 of our smaller ordered boundaries in PBEsol, on the same structures and by the same formula. Of those, 95 had a guest, and 183 were drawn at random. It gave no result on 2 more. Our DFT code's whole resistance differed from SIESTA's by a median 1.3%, and by at most 20%. In seven null tests, in which the guest was the host's own atom in a shaken supercell, the resistance came within 1.5% of the clean boundary's, and our margin for a real change is twice that. Without the refined run, what the guests add in the main method moved by a median 0.2% of the clean boundary's resistance, and by at most 3%, in 51 cells of 19 cases. A null test at copper's coherent twin was then 3.6% off, so without that run the margin is 7% at a boundary that reflects under a tenth.", "lab_check": "We found no usable measurement of what a known amount of an impurity adds to a boundary's resistance. On elemental metals' clean boundaries this method missed its lab check, as in earlier studies, since real polycrystals resisted up to several times as much.", "the_dilute_site": {"about": "In r²SCAN, PBEsol and RPBE, on r²SCAN's structures, scaled to each method's lattice, at a fixed length and at 0 K. A negative energy favours the boundary over the guest's lowest site in the bulk. In 20 tests, twice the area moved such an energy by about 0.04 eV on average (3 to 6% of the mean size), and by 0.2 eV at most. The lab check above isn't of these energies.", "sort": "in place of Ru", "distance_from_the_boundary's_plane_A": 0.0}, "by_coverage": [{"guests_per_nm2": 1.55, "guests'_spacing_along_their_rows_and_between_those_A": [8.3, 7.7], "doubts": ["Some of these results are doubtful; see the notes after them."], "results": {"r²SCAN": {"specific_resistance_fOhm_m2": 0.687, "conductance_per_fOhm_m2": 0.7977, "perfect_crystal's_ballistic_conductance_per_fOhm_m2": 1.76, "percent_of_channels_reflected": 54.8, "program's_estimate_of_the_k_sum's_error_in_the_conductance_percent": 0.9}, "PBEsol": {"specific_resistance_fOhm_m2": 0.687, "conductance_per_fOhm_m2": 0.7957, "perfect_crystal's_ballistic_conductance_per_fOhm_m2": 1.76, "percent_of_channels_reflected": 54.7, "program's_estimate_of_the_k_sum's_error_in_the_conductance_percent": 0.9}, "LAK": {"specific_resistance_fOhm_m2": 0.694, "conductance_per_fOhm_m2": 0.7934, "perfect_crystal's_ballistic_conductance_per_fOhm_m2": 1.77, "percent_of_channels_reflected": 55.1, "program's_estimate_of_the_k_sum's_error_in_the_conductance_percent": 0.9}}, "clean_boundary's_specific_resistance_fOhm_m2": {"r²SCAN": 0.743, "PBEsol": 0.741, "LAK": 0.749}, "added_resistance_fOhm_m2": {"r²SCAN": -0.056, "PBEsol": -0.054, "LAK": -0.054}, "added_as_percent_of_the_clean": {"r²SCAN": -8, "PBEsol": -7, "LAK": -7}, "agreement": "All 3 methods with a value have it lower the resistance, by 7% to 8%.", "in_r²SCAN": {"guest's_neighbours_within_1.25_times_its_shortest_bonds_A": {"Ru": [2.72, 2.72, 2.76, 2.76, 2.77, 2.77, 2.79, 2.79, 2.79, 2.79, 2.81, 2.81]}, "widening_over_the_clean_boundary_A": -0.01, "grains'_slide_from_the_start_A": 0.0, "largest_change_in_a_distance_under_3.5_A_from_the_start_A": 0.01, "guest's_Bader_charge_e": 0.07}, "notes_on_the_results": {"doubts": ["In r²SCAN and PBEsol and LAK this cell or the clean one lacks the second, refined self-consistent run, so their difference is less sure.", "In the transmission's longer slab r²SCAN leaves a force of 0.17 eV/Å on a relaxed atom."]}}, {"guests_per_nm2": 3.1, "guests'_spacing_along_their_rows_and_between_those_A": [4.7, 6.9], "doubts": ["Some of these results are doubtful; see the notes after them."], "results": {"r²SCAN": {"specific_resistance_fOhm_m2": 0.665, "conductance_per_fOhm_m2": 0.8109, "perfect_crystal's_ballistic_conductance_per_fOhm_m2": 1.76, "percent_of_channels_reflected": 54.0, "program's_estimate_of_the_k_sum's_error_in_the_conductance_percent": 0.9}, "PBEsol": {"specific_resistance_fOhm_m2": 0.665, "conductance_per_fOhm_m2": 0.809, "perfect_crystal's_ballistic_conductance_per_fOhm_m2": 1.75, "percent_of_channels_reflected": 53.8, "program's_estimate_of_the_k_sum's_error_in_the_conductance_percent": 0.9}, "LAK": {"specific_resistance_fOhm_m2": 0.674, "conductance_per_fOhm_m2": 0.8068, "perfect_crystal's_ballistic_conductance_per_fOhm_m2": 1.77, "percent_of_channels_reflected": 54.4, "program's_estimate_of_the_k_sum's_error_in_the_conductance_percent": 0.9}}, "clean_boundary's_specific_resistance_fOhm_m2": {"r²SCAN": 0.743, "PBEsol": 0.741, "LAK": 0.749}, "added_resistance_fOhm_m2": {"r²SCAN": -0.077, "PBEsol": -0.076, "LAK": -0.075}, "added_as_percent_of_the_clean": {"r²SCAN": -10, "PBEsol": -10, "LAK": -10}, "agreement": "All 3 methods with a value have it lower the resistance, by 10%.", "in_r²SCAN": {"guest's_neighbours_within_1.25_times_its_shortest_bonds_A": {"Ru": [2.71, 2.71, 2.75, 2.75, 2.77, 2.77, 2.78, 2.78, 2.78, 2.78, 2.8, 2.81]}, "widening_over_the_clean_boundary_A": -0.02, "grains'_slide_from_the_start_A": 0.01, "largest_change_in_a_distance_under_3.5_A_from_the_start_A": 0.05, "guest's_Bader_charge_e": 0.07}, "notes_on_the_results": {"doubts": ["In r²SCAN and PBEsol and LAK this cell or the clean one lacks the second, refined self-consistent run, so their difference is less sure.", "In the transmission's longer slab r²SCAN leaves a force of 0.18 eV/Å on a relaxed atom."]}}], "the_boundary": {"about": "In r²SCAN, for the clean boundary in the periodic bicrystal. A bond joins atoms within 3.24 Å. An atom is disturbed if its neighbours lie, as a root mean square, over a tenth of the shortest bond from their places in either grain.", "lattice_constants_A": [2.704, 2.704, 4.262], "energy_J_m2": 1.985, "excess_volume_A3_per_A2": 0.33, "repeat's_area_A2": 32.3, "the_boundary's_plane_is": "a mirror", "disturbed_atoms_per_nm2": 31.0, "net_bonds_missing_per_nm2": 18.6, "shortest_distances_A": {"bicrystal": {"Ru–Ru": 2.32}, "bulk": {"Ru–Ru": 2.64}}}, "structure_at_3.1_guests_per_nm2": {"guest's_place_among_the_atoms_between_counted_from_0": 22, "repeat_in_the_plane_A": [[4.6836, 0.0, 0.0], [0.0, 6.8859, 0.0]], "lower_crystal": {"fills_the_heights_below_A": 3.093, "vectors_A": [[4.6836, 0.0, 0.0], [0.0, 6.8859, 0.0], [-2.3418, 1.0619, 0.8369]], "atoms_A": [["Ru", 0.39, 1.191, 6.022], ["Ru", 1.951, -0.129, 7.696]]}, "atoms_between_A": [["Ru", 4.291, 1.432, 3.525], ["Ru", 2.735, 4.875, 3.523], ["Ru", 1.953, 2.506, 4.345], ["Ru", 0.388, 5.948, 4.345], ["Ru", 4.292, 3.57, 5.182], ["Ru", 2.733, 0.128, 5.185], ["Ru", 1.953, 4.629, 6.015], ["Ru", 0.388, 1.184, 6.02], ["Ru", 2.734, 2.235, 6.871], ["Ru", 4.288, 5.677, 6.872], ["Ru", 1.956, 6.75, 7.685], ["Ru", 0.382, 3.308, 7.692], ["Ru", 4.294, 0.927, 8.543], ["Ru", 2.733, 4.367, 8.545], ["Ru", 0.425, 5.427, 9.327], ["Ru", 1.917, 2.001, 9.337], ["Ru", 2.696, 6.498, 10.224], ["Ru", 4.314, 3.033, 10.278], ["Ru", 0.402, 0.697, 11.073], ["Ru", 1.933, 4.134, 11.095], ["Ru", 2.731, 1.704, 11.725], ["Ru", 4.272, 5.171, 11.732], ["Cu", 1.943, 6.182, 12.873], ["Ru", 0.414, 2.698, 12.873], ["Ru", 4.273, 5.171, 14.014], ["Ru", 2.731, 1.704, 14.021], ["Ru", 1.933, 4.133, 14.651], ["Ru", 0.403, 0.697, 14.673], ["Ru", 4.314, 3.033, 15.469], ["Ru", 2.696, 6.497, 15.522], ["Ru", 1.918, 2.001, 16.409], ["Ru", 0.426, 5.426, 16.419], ["Ru", 2.733, 4.366, 17.201], ["Ru", 4.295, 0.926, 17.203], ["Ru", 0.382, 3.307, 18.054], ["Ru", 1.957, 6.75, 18.061], ["Ru", 2.734, 2.234, 18.875], ["Ru", 4.289, 5.677, 18.874], ["Ru", 0.389, 1.183, 19.726], ["Ru", 1.953, 4.629, 19.732], ["Ru", 2.733, 0.128, 20.561], ["Ru", 4.293, 3.57, 20.564], ["Ru", 0.389, 5.947, 21.401], ["Ru", 1.953, 2.505, 21.401], ["Ru", 2.735, 4.875, 22.223], ["Ru", 4.291, 1.431, 22.221]], "upper_crystal": {"fills_the_heights_above_A": 22.653, "vectors_A": [[-4.6836, 0.0, 0.0], [0.0, -6.8859, 0.0], [2.3418, -1.0619, 0.8369]], "atoms_A": [["Ru", 4.294, 0.933, 17.213], ["Ru", 2.732, 2.252, 18.887]]}}, "run_times": ["r²SCAN relaxation between two leads, in our DFT code (78 atoms): 11 s on one H200.", "r²SCAN relaxation of a bicrystal and its third vector, in our DFT code, 2 runs (120 atoms): 37 to 163 s each on 32 vCPUs (AMD EPYC).", "r²SCAN relaxation between two leads, in our DFT code, 2 runs (78 to 156 atoms): 133 to 265 s each on 32 vCPUs (AMD EPYC).", "r²SCAN transmission in our DFT code, 3 runs (118 to 236 atoms): 574 to 12,186 s each on 32 vCPUs (AMD EPYC, AMD EPYC 9755).", "PBEsol transmission in our DFT code, 3 runs (118 to 236 atoms): 804 to 3,193 s each on 32 vCPUs (AMD EPYC, AMD EPYC 9755).", "LAK transmission in our DFT code, in which at least one calculation stopped for want of memory (236 atoms): 1,324 s on 32 vCPUs (AMD EPYC 9755).", "LAK transmission in our DFT code (236 atoms): 390 s on one H100.", "LAK transmission in our DFT code, 2 runs (118 atoms): 1,221 to 2,081 s each on 32 vCPUs (Intel Xeon).", "r²SCAN relaxation of a bicrystal and its third vector, in our DFT code, 2 runs (60 atoms): 25 to 203 s each on 16 vCPUs (AMD EPYC, AMD EPYC 9755)."]}